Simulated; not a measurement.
{"formula": "C24H35I2NO5", "space_group": "P1", "property": "band gap", "method": {"name": "HSE06, without phonons or spin–orbit coupling, but for the values that name the coupling", "program": "dft", "known_error": "In our tests on crystals of molecules or rare-gas atoms, HSE06's gap was 2 to 4.6 eV narrower than our G₀W₀'s and 3.8 narrower than one measured band gap, though 0.3 above one edge of absorption."}, "notes": ["The change that spin–orbit coupling makes to the gap is from HSE06 made self-consistent with it.", "Coordinates of k are in the reciprocal axes of the conventional cell."], "structure": {"cell": {"a": 8.249, "b": 8.7, "c": 9.551, "alpha": 97.54, "beta": 101.22, "gamma": 95.69}, "sites": [["C", "1a", 0, 0, 0], ["C", "1a", 0.0017, 0.9401, 0.1429], ["C", "1a", 0.0762, 0.7521, 0.2994], ["C", "1a", 0.1519, 0.865, 0.2133], ["C", "1a", 0.1921, 0.117, 0.5263], ["C", "1a", 0.2298, 0.9615, 0.4585], ["C", "1a", 0.264, 0.5198, 0.9252], ["C", "1a", 0.3264, 0.6145, 0.8367], ["C", "1a", 0.3404, 0.536, 0.0707], ["C", "1a", 0.3735, 0.9003, 0.5495], ["C", "1a", 0.4656, 0.7245, 0.8936], ["C", "1a", 0.4779, 0.6474, 0.1277], ["C", "1a", 0.5432, 0.7417, 0.039], ["C", "1a", 0.6044, 0.5471, 0.5749], ["C", "1a", 0.6455, 0.2752, 0.4837], ["C", "1a", 0.673, 0.9667, 0.236], ["C", "1a", 0.6875, 0.8689, 0.0966], ["C", "1a", 0.7248, 0.4441, 0.5219], ["C", "1a", 0.8461, 0.4413, 0.3063], ["C", "1a", 0.8505, 0.5257, 0.1748], ["C", "1a", 0.876, 0.7296, 0.9592], ["C", "1a", 0.8895, 0.465, 0.6303], ["C", "1a", 0.8944, 0.7013, 0.225], ["C", "1a", 0.912, 0.8654, 0.8801], ["H", "1a", 0.0928, 0.1592, 0.4541], ["H", "1a", 0.1454, 0.6525, 0.3157], ["H", "1a", 0.1552, 0.1046, 0.6283], ["H", "1a", 0.157, 0.4322, 0.8817], ["H", "1a", 0.2161, 0.8105, 0.134], ["H", "1a", 0.2673, 0.6031, 0.7233], ["H", "1a", 0.3036, 0.2024, 0.5495], ["H", "1a", 0.2907, 0.4618, 0.1391], ["H", "1a", 0.3491, 0.8957, 0.6571], ["H", "1a", 0.3885, 0.7837, 0.4997], ["H", "1a", 0.4889, 0.978, 0.5605], ["H", "1a", 0.5133, 0.8007, 0.8256], ["H", "1a", 0.4877, 0.5328, 0.4947], ["H", "1a", 0.5341, 0.66, 0.2418], ["H", "1a", 0.5421, 0.2598, 0.3902], ["H", "1a", 0.55, 0.0057, 0.2172], ["H", "1a", 0.5768, 0.5124, 0.6744], ["H", "1a", 0.5981, 0.2439, 0.5766], ["H", "1a", 0.6574, 0.6702, 0.5958], ["H", "1a", 0.6809, 0.9029, 0.3276], ["H", "1a", 0.689, 0.9471, 0.0161], ["H", "1a", 0.7358, 0.1974, 0.4621], ["H", "1a", 0.7233, 0.5006, 0.1087], ["H", "1a", 0.7642, 0.0708, 0.265], ["H", "1a", 0.7644, 0.6484, 0.9094], ["H", "1a", 0.799, 0.9018, 0.8201], ["H", "1a", 0.8189, 0.7351, 0.3022], ["H", "1a", 0.8654, 0.4296, 0.7308], ["H", "1a", 0.9011, 0.3769, 0.0291], ["H", "1a", 0.9321, 0.1009, 0.9952], ["H", "1a", 0.945, 0.5873, 0.6516], ["H", "1a", 0.977, 0.3924, 0.5918], ["H", "1a", 0.9811, 0.6632, 0.9771], ["H", "1a", 0.9766, 0.0291, 0.2242], ["H", "1a", 0.9891, 0.8327, 0.8032], ["O", "1a", 0.0818, 0.8517, 0.4314], ["O", "1a", 0.2673, 0.972, 0.3175], ["O", "1a", 0.7525, 0.5075, 0.3896], ["O", "1a", 0.9163, 0.3279, 0.3246], ["O", "1a", 0.9645, 0.4661, 0.0981], ["N", "1a", 0.8586, 0.805, 0.1073], ["I", "1a", 0.246, 0.092, 0.9732], ["I", "1a", 0.6296, 0.2253, 0.8856]], "relaxed_in": "r²SCAN+rVV10", "starting_structure": "a measured one from the Crystallography Open Database"}, "values": {"band_gap_eV": 4.44, "gap_type": "direct", "valence_top_at": "zone-boundary point k = (0, 0.5, 0)", "conduction_bottom_at": "zone-boundary point k = (0, 0.5, 0)", "least_direct_gap_eV": 4.44, "band_gap_with_spin_orbit_eV": 4.19, "least_direct_gap_with_spin_orbit_eV": 4.19}, "ground_state": {"method": "r²SCAN+rVV10", "program": "dft", "energy_above_hull_meV_per_atom": 167, "band_gap_eV": 3.7, "band_gap_with_spin_orbit_eV": 3.47, "magnetic_order": "none"}, "notes_on_the_results": {"notes": ["The conduction bands are as low at the zone-boundary point k = (0, 0.5, −0.5), to within 0.01 eV."]}, "run_times": {"this_property": ["HSE06 single point with band energies, 2 runs (67 atoms): 38 s (12 k-points, bands at 6 k-points) and 63 s (8 k-points, bands at 3 k-points) on 32 vCPUs (Intel Xeon).", "HSE06+SOC single point with band energies (67 atoms, 8 k-points, bands at 3 k-points): 5.4 min on 32 vCPUs (Intel Xeon).", "Together these used 3.8 vCPU-hours."]}}